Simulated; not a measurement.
{"formula": "Zr8Co2IrCu", "space_group": "C222", "property": "Mössbauer parameters", "of": {"nucleus": "193Ir"}, "method": {"name": "r²SCAN", "program": "our DFT code", "known_error": "These runs use our DFT code's usual PAW data, as the ground state did."}, "notes": ["The hyperfine field rests on the calculated magnetic order, leaves out its orbital and dipolar parts, which can be as large, and isn't given as a value. It has hardly been tested at this nucleus, and may be several times off.", "Spin–orbit coupling is left out, which can move the gradients at and beside Ir. In our tests it moved some heavy elements' by next to nothing, and Bi's in Bi₂Se₃ by over half.", "The gradients are those of the magnetic state, whose order, uneven filling of the orbitals or slight distortion can give a site a gradient or an asymmetry that the structure's symmetry forbids.", "The remaining notes are on the crystal's structure and ground state.", "r²SCAN puts the magnetic metals Cr, Fe and Co too low in energy beside many of their compounds, so one that has been made can seem unstable, most of all where that element is among its competing phases.", "r²SCAN can give a metal moments that are too large, or that the real one lacks, and can choose the wrong order."], "structure": {"cell": {"a": 5.512, "b": 9.23, "c": 9.031}, "sites": [["Zr", "4k", 0.25, 0.25, 0.5778], ["Zr", "4k", 0.25, 0.25, 0.9181], ["Zr", "8l", 0.2471, 0.0839, 0.2477], ["Co", "2a", 0, 0, 0], ["Co", "2c", 0.5, 0, 0.5], ["Ir", "2b", 0, 0.5, 0], ["Cu", "2d", 0, 0, 0.5]], "relaxed_in": "r²SCAN", "starting_structure": "a calculated one, made by putting other elements into a structure from the Materials Project or the Crystallography Open Database and relaxing it with the learned potential PET-OMat"}, "values": {"sites": {"Ir": {"isomer_shift_mm_per_s": 2.8, "quadrupole_splitting_mm_per_s": -3.7, "Vzz_1e21_V_per_m2": -23.1, "asymmetry": 0.5, "Vzz_axis": "along a (towards a neighbouring Co)", "contact_hyperfine_field_T": null}}}, "ground_state": {"method": "r²SCAN", "program": "our DFT code", "energy_above_hull_meV_per_atom": 48, "magnetic_order": "ferrimagnetic"}, "repeats": [{"of": "a Mössbauer calculation", "report": ["Where the record gives no value, any figure that this repeat has for it isn't a value either.", "Mössbauer parameters of ¹⁹³Ir, by VASP in r²SCAN, for the crystal at rest. Every atom is held where it was in our DFT code's calculation of the quadrupole splitting.", "Ir: quadrupole splitting −4.31 mm/s, from Vzz = −27.0 along a (towards a neighbouring Co) and η = 0.46.", "Vzz is in 10²¹ V/m², and the splitting is for Q = +751 mb.", "Spin–orbit coupling is left out, which can move the gradients at and beside Ir.", "By ABINIT in r²SCAN, with every atom held where it was in our DFT code's calculation, the isomer shift of ¹⁹³Ir is +2.68 mm/s at Ir. ABINIT freezes the core electrons, so it has a straight-line calibration of its own, which misses 7 measured sites by 0.18 mm/s on average. By ABINIT in r²SCAN the crystal is a metal, with moments of up to 0.00 μB, so these values are of another state than our DFT code's in r²SCAN.", "ABINIT's shift is for our DFT code's structure, and comes from a line of its own, fitted to nearly the same measured crystals. The number of sites follows from the structure, which the repeat holds, so it isn't checked.", "In our repeats of about 150 crystals, VASP's gradients of over 10²¹ V/m² at Os to Hg differed in size from those of our DFT code by a median 19%, and were the larger four times in five."]}], "notes_on_the_results": {"notes": ["The parameters are for atoms at rest. Velocities are for the γ ray of 73 keV. The splitting has the sign of eQVzz, for the ground level's tabulated quadrupole moment Q of +751 mb (Stone, IAEA, INDC(NDS)-0833, 2021).", "At Ir the calculation gives a contact hyperfine field of −3.1 T, counted as positive along the crystal's net spin moment.", "By Löwdin's projections in our DFT code, Ir's d orbitals hold 7.99 electrons, and dxy + dx²−y² − (dxz + dyz)/2 − dz² is +0.03, with z along the axis of Vzz. These counts move charge from anions to cations, so they compare only between sites with like neighbours, and to about 0.03 electron. A positive imbalance makes Vzz more positive, but uneven p orbitals, which aren't counted, often outweigh it.", "The isomer shift is against Ir metal, from the density at the nucleus by a straight line that is fitted to the measured shifts of 7 sites. So few sites make the known error itself unsure, and five of them are complex ions, which we calculated in salts of our own choice."]}, "run_times": {"this_property": ["Our DFT code, r²SCAN single point with electric field gradients (12 atoms, 864 k-points, spin-polarised): 2.5 min on 16 vCPUs (Intel Xeon).", "Our DFT code, r²SCAN single point with electric field gradients on a coarser k-mesh as a check (12 atoms, 384 k-points, spin-polarised): 5.1 min on 4 vCPUs (Intel Xeon).", "Our DFT code, r²SCAN single point (12 atoms, 384 k-points, spin-polarised): 2.4 min on 16 vCPUs (AMD EPYC).", "Together these used 98 vCPU-minutes."]}}